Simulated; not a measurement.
{"formula": "Hg3Se2Br2", "space_group": "C2/m", "property": "relaxed structure and ground state", "method": {"name": "r²SCAN+D3", "program": "dft", "in_general": "The crystal is relaxed with density functional theory in a plane-wave PAW code, using r²SCAN+D3, with spin. That is r²SCAN, a meta-GGA functional, with the D3(BJ) correction for dispersion forces. DFT starts from a learned potential's guess (PET-MAD or PET-OMat) where that lies near the starting structure, and from the starting structure too where the guess goes far. A few collinear magnetic orders are tried wherever a moment survives, and the relaxation keeps the starting symmetry unless such an order lowers it. All this is at 0 K, for perfectly ordered crystals, without zero-point energy, spin–orbit coupling or a Hubbard U. D3 adds an attraction between pairs of atoms, whose strength goes by their elements and their numbers of neighbours. It is used with Becke–Johnson damping and without its three-body term. D4 has one, but its pair terms differ too, since they depend on charges and have other fitted numbers. In the binding between layers, chains or molecules, that difference outweighed the triples in about half of 38 crystals that we compared. For some elements the pairs' strength can change abruptly with the number of neighbours, which put steps of up to 75 meV per atom in the energies of their measured crystals as we scaled the cells. Such steps turned up with Cr, Mn, Fe, Co, Ni, Ge, Mo, Tc, Ru, Pd, In, Sn, W, Re, Tl and Pb, though seldom with some of them."}, "structure": {"cell": {"a": 17.603, "b": 9.382, "c": 9.878, "beta": 90.56}, "sites": [["Hg", "4e", 0.25, 0.25, 0], ["Hg", "4g", 0, 0.2367, 0], ["Hg", "4i", 0.2268, 0, 0.2851], ["Hg", "4i", 0.4723, 0, 0.7276], ["Hg", "8j", 0.123, 0.2249, 0.7036], ["Se", "8j", 0.0194, 0.2331, 0.2538], ["Se", "8j", 0.2342, 0.2667, 0.2542], ["Br", "4i", 0.1177, 0, 0.506], ["Br", "4i", 0.1271, 0, 0.9768], ["Br", "4i", 0.3761, 0, 0.473], ["Br", "4i", 0.3766, 0, 0.0228]], "relaxed_in": "r²SCAN+D3", "starting_structure": "a measured one from the Crystallography Open Database", "before_relaxation": {"space_group": "C2/m", "cell": {"a": 17.529, "b": 9.408, "c": 9.775, "beta": 90.49}, "sites": [["Hg", "4e", 0.25, 0.25, 0], ["Hg", "4g", 0, 0.2354, 0], ["Hg", "4i", 0.227, 0, 0.2855], ["Hg", "4i", 0.4751, 0, 0.7295], ["Hg", "8j", 0.124, 0.2236, 0.7012], ["Se", "8j", 0.0182, 0.2355, 0.2549], ["Se", "8j", 0.2347, 0.264, 0.254], ["Br", "4i", 0.1176, 0, 0.51], ["Br", "4i", 0.1259, 0, 0.9776], ["Br", "4i", 0.3757, 0, 0.4783], ["Br", "4i", 0.3769, 0, 0.025]]}}, "values": {"volume_Å3_per_atom": 29.13, "density_g_per_cm3": 7.49, "formation_energy_eV_per_atom": -0.449, "band_gap_eV": 1.79, "least_direct_gap_eV": 1.89, "magnetic_order": "none"}, "measured": ["Measured at an unlisted temperature: a = 17.529 Å, b = 9.408 Å, c = 9.775 Å and β = 90.49° (Journal of Alloys and Compounds 365, 121, 2004; COD 1532891). The relaxed volume is 1.2% larger. In the measured cell, the relaxed fractional coordinates put every atom within 0.06 Å of its measured place."], "notes_on_the_results": {"notes": ["Relaxed Hg₃Se₂Br₂: space group C2/m, 28 atoms in the primitive cell, 29.13 Å³ per atom, 7.49 g/cm³", "Neighbours: Hg1, Hg2 and Hg4 have 2 Se at 2.51 to 2.53 Å (169 to 180° apart) and 4 Br at 3.02 to 3.61 Å. Hg3 and Hg5 have 2 Se at 2.52 to 2.55 Å (161 to 165° apart), 4 Br at 2.88 to 3.74 Å and 4 Hg at 3.66 to 3.71 Å. Se1 and Se2 have 3 Hg at 2.51 to 2.55 Å. Br1 has 3 Hg (2 at 2.88 and 1 at 2.92 Å). Br2 has 7 Hg at 3.16 to 3.50 Å. Br3 has 5 Hg at 3.02 to 3.34 Å. Br4 has 9 Hg at 3.24 to 3.74 Å.", "Formation energy: −0.449 eV per atom, from solid Hg (space group R-3m), trigonal Se (space group P3_121) and solid Br₂ (space group Cmce).", "Magnetism: no moments survive from a start with parallel spins.", "Band gap (r²SCAN+D3): 1.79 eV, indirect, from the zone-boundary point k = (1, 0, 0) to Γ. The least direct gap is 1.89 eV, at Γ. Here k is in the reciprocal axes of the conventional cell."]}, "run_times": {"this_calculation": ["r²SCAN+D3 single point (28 atoms, 18 k-points, spin-polarised): 19 s on 16 vCPUs (AMD EPYC).", "r²SCAN+D3 relaxation, 2 runs (28 atoms): 19 s (50 k-points, 2 steps) and 23 s (18 k-points, 8 steps) on 16 vCPUs (AMD EPYC).", "r²SCAN+D3 single point with band energies, 2 runs (28 atoms, 18 k-points): 11 s (bands at 10 k-points) and 24 s (bands at 51 k-points) on 16 vCPUs (AMD EPYC).", "s-dftd3, D3 dispersion energies at several volumes (28 atoms): 1 s on 4 vCPUs (AMD EPYC).", "Together these used 26 vCPU-minutes."]}}